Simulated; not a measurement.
{"formula": "LiCe2CuO2Te2", "space_group": "P-4m2", "property": "band gap", "method": {"name": "HSE06, without phonons or spin–orbit coupling", "program": "dft", "known_error": "We have no test on such magnets, and in our tests on 44 magnetic insulators of 3d metals HSE06 missed the measured gap by 0.7 eV on average."}, "notes": ["Whether the gap is direct is judged in the zone of the magnetic cell, which is 4 times as large as the crystal's primitive cell and folds its bands.", "Spin–orbit coupling, which is left out, splits a partly filled f shell, and may change this gap markedly.", "The remaining notes are on the crystal's structure and ground state.", "r²SCAN leaves the 4f electron of trivalent Ce at the Fermi level, which can make an insulator a metal. A partly filled 4f shell has several states in r²SCAN, and a calculation can end in one that is up to 0.1 eV per atom above the lowest.", "r²SCAN can choose the wrong magnetic order, or give one to a crystal that really has none."], "caution": "The crystal's structure or ground state is in some doubt; see the notes after the results.", "structure": {"cell": {"a": 4.166, "c": 9.414}, "sites": [["Li", "1a", 0, 0, 0], ["Ce", "2g", 0, 0.5, 0.3778], ["Cu", "1b", 0.5, 0.5, 0], ["O", "1c", 0.5, 0.5, 0.5], ["O", "1d", 0, 0, 0.5], ["Te", "2g", 0, 0.5, 0.8229]], "relaxed_in": "r²SCAN", "starting_structure": "a calculated one from the Open Quantum Materials Database"}, "values": {"band_gap_eV": 2.57, "gap_type": "indirect", "least_direct_gap_eV": 2.62, "band_gap_with_spin_orbit_eV": null}, "ground_state": {"method": "r²SCAN", "program": "dft", "energy_above_hull_meV_per_atom": 9, "band_gap_eV": 0.74, "band_gap_with_spin_orbit_eV": 0.7, "magnetic_order": "antiferromagnetic", "kind_of_order_is_decided_in_this_method": false}, "notes_on_the_results": {"notes": ["HSE06 with spin–orbit coupling isn't set up here for magnets. The change that the coupling makes in r²SCAN would leave a gap of 2.53 eV, but what it does to this partly filled shell there needn't hold in HSE06.", "The remaining notes are on the crystal's structure and ground state.", "The magnetic order is undecided, since the states that were compared may fill their orbitals differently."]}, "run_times": {"this_property": ["HSE06 single point with band energies (32 atoms, 3×3×3 k-mesh, bands at 8 k-points, spin-polarised): 73 min on 32 vCPUs (Intel Xeon)."]}}